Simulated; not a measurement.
{"formula": "Gd2BiO2", "space_group": "I4/mmm", "property": "lattice thermal conductivity", "of": {"temperature_K": 600}, "method": {"name": "the phonons' Boltzmann equation by relaxation times, with three-phonon and isotope scattering but none by electrons or spins, and wave-like tunnelling between branches, on forces from r²SCAN", "program": "The DFT code and phono3py 4.13, with our own scripts for the force constants", "known_error": "In our tests near 300 K, some in PBEsol, crystals that were too anharmonic for this method or had imaginary modes came out at 0.3 to 4 times the measured value."}, "notes": ["The crystal is taken as perfectly ordered, and any mixing of its elements on one kind of site, as in a solid solution, would usually lower the conductivity, and greatly if their masses differ widely.", "Wavevectors q are in the reciprocal axes of the conventional cell.", "The vibrations are calculated without spin–orbit coupling, which can shift them with such heavy atoms.", "The remaining notes are on the crystal's structure and ground state.", "Without a U, r²SCAN can turn an insulating oxide or halide with moments into a metal.", "r²SCAN can choose the wrong magnetic order in a metal."], "caution": "Some of these results are doubtful; see the notes after them.", "structure": {"cell": {"a": 3.909, "c": 13.64}, "sites": [["Gd", "4e", 0, 0, 0.3335], ["Bi", "2a", 0, 0, 0], ["O", "4d", 0, 0.5, 0.25]], "relaxed_in": "r²SCAN", "starting_structure": "a calculated one from the Materials Project"}, "values": {"conductivity_W_per_m_K": null}, "ground_state": {"method": "r²SCAN", "program": "dft", "energy_above_hull_meV_per_atom": 0, "magnetic_order": "antiferromagnetic"}, "notes_on_the_results": {"notes": ["The conductivity isn't settled, since the fitted force constants give imaginary phonons, among them one of 3i cm⁻¹ at q = (1/4, 0, 11/12) (in the Brillouin zone of I4/mmm), with 84% of its kinetic energy on Bi and 14% on Gd, which may be the fit's error or a real instability.", "With the imaginary modes simply left out, phono3py gives 2.0 W/(m K) at 600 K, as a mean over directions, with principal values from 0.42 to 2.7. That is by relaxation times and tunnelling, and without four-phonon scattering. It may be far off, and counts as no value. In our test in DFT, five real crystals with modes of up to 110i cm⁻¹ came out at 0.3 to 1.9 times their measured conductivities.", "As calculated, the crystal has no gap, or one of under 0.1 eV. Heat that electrons carry, which is most of a good metal's, is left out, and so is their scattering of phonons. Heat that the spins carry is left out, and so is their scattering of phonons.", "A separate calculation of its harmonic spectrum, by frozen waves, found no imaginary mode at its own wavevectors."]}, "run_times": {"this_property": ["Drawing of randomly displaced supercells: 1 s on 4 vCPUs (Intel Xeon).", "r²SCAN single point, 66 runs (spin-polarised): from 81 s (30 atoms, 30 k-points) to 25 min (50 atoms, 45 k-points) on 16 vCPUs, summing to 7.5 h.", "phono3py, harmonic phonons, after a fit of force constants to given forces (5 atoms, 2,890 q-points): 5 s on 16 vCPUs (Intel Xeon).", "phono3py, phonon Boltzmann transport by relaxation times with three-phonon scattering, after a fit of force constants to given forces (5 atoms, 2,890 q-points): 93 s on 16 vCPUs (Intel Xeon).", "Together these used 121 vCPU-hours."]}}